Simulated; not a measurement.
{"formula": "MnC6O6N2H6S2F6", "space_group": "P-1", "property": "electronic permittivity and Born charges", "method": {"name": "HSE06 perturbation theory, with the ions held, on the structure from r²SCAN+U+rVV10 (U = 1.7 eV on Mn), in its magnetic order", "program": "dft", "known_error": "In our tests of HSE06 on 15 magnetic insulators, beside four in which it gave no value or didn't finish, the electronic permittivity was typically 6% from the measured one, and no crystal's mean error was much over 10%, except in two compounds of Eu, whose values were 20 and 51% too high, but no tested crystal was molecular or hydrogen-bonded or was made of layers or chains."}, "notes": ["The indices and the reflectance, at normal incidence, hold well below the gap and above the vibrations, and the polarisability is by Clausius and Mossotti's relation. A single permittivity is a mean over directions, and the single index and the reflectance follow from the mean electronic permittivity. The principal indices are listed lowest first, and the birefringence is their spread.", "Tensors have x along a and y in the plane of a and b, and a Born tensor is that of the atom at its site's listed position, with a row for each direction of the field. An element's sites are numbered in the structure's order.", "The structure's stability wasn't tested in HSE06.", "The remaining notes are on the crystal's structure and ground state.", "In our tests on oxides of divalent Mn or Ni, the gap in r²SCAN with a U was mostly too narrow, by up to 1.8 eV.", "r²SCAN+U+rVV10 can choose the wrong magnetic order, or give one to a crystal that really has none."], "caution": "The crystal's structure or ground state is in some doubt; see the notes after the results.", "structure": {"cell": {"a": 5.145, "b": 8.052, "c": 8.823, "alpha": 77.67, "beta": 75.42, "gamma": 75.4}, "sites": [["Mn", "1a", 0, 0, 0], ["C", "2i", 0.0794, 0.2991, 0.1617], ["C", "2i", 0.2306, 0.4123, 0.1906], ["C", "2i", 0.4168, 0.7813, 0.4259], ["O", "2i", 0.2153, 0.8246, 0.1738], ["O", "2i", 0.3384, 0.3712, 0.8206], ["O", "2i", 0.3844, 0.0547, 0.8488], ["N", "2i", 0.0358, 0.7924, 0.8665], ["H", "2i", 0.1272, 0.4651, 0.2993], ["H", "2i", 0.2414, 0.5197, 0.0921], ["H", "2i", 0.4376, 0.3401, 0.2001], ["S", "2i", 0.4883, 0.7941, 0.2088], ["F", "2i", 0.2755, 0.932, 0.4694], ["F", "2i", 0.2726, 0.6584, 0.4963], ["F", "2i", 0.3458, 0.2608, 0.5255]], "relaxed_in": "r²SCAN+U+rVV10 (U = 1.7 eV on Mn)", "starting_structure": "a measured one from the Crystallography Open Database"}, "values": {"electronic_permittivity": 2.22, "refractive_index": 1.49, "principal_refractive_indices": [1.45, 1.46, 1.556], "birefringence": 0.106, "reflectance_below_the_gap": 0.039, "electronic_polarisability_Å3_per_formula_unit": 23.3, "electronic_permittivity_tensor": [[2.28, 0.14, 0.05], [0.14, 2.25, 0.04], [0.05, 0.04, 2.12]], "born_charges_e": [{"site": "Mn", "mean": 2.51, "tensor": [[2.89, 0.08, 0.33], [0.29, 2.37, -0.15], [-0.06, -0.13, 2.27]]}, {"site": "C1", "mean": 0.57, "tensor": [[0.75, 0.39, 0.05], [0.36, 0.65, 0.09], [0.1, 0.12, 0.32]]}, {"site": "C2", "mean": -0.13, "tensor": [[-0.2, -0.14, -0.02], [-0.17, -0.16, 0], [-0.06, -0.02, -0.03]]}, {"site": "C3", "mean": 1.89, "tensor": [[1.81, -0.01, 0.01], [0.05, 1.86, -0.04], [-0.01, 0, 1.98]]}, {"site": "O1", "mean": -1.4, "tensor": [[-2.13, 0.23, -0.53], [0.29, -1.02, 0.21], [-0.58, 0.22, -1.07]]}, {"site": "O2", "mean": -1.15, "tensor": [[-0.93, 0.21, 0.1], [0.32, -1.61, -0.19], [0.08, -0.22, -0.89]]}, {"site": "O3", "mean": -1.37, "tensor": [[-1.56, -0.62, 0.5], [-0.49, -1.37, 0.37], [0.52, 0.48, -1.18]]}, {"site": "N", "mean": -0.79, "tensor": [[-0.86, -0.31, -0.14], [-0.27, -0.94, -0.24], [-0.07, -0.18, -0.57]]}, {"site": "H1", "mean": 0.13, "tensor": [[0.12, -0.03, 0.04], [-0.04, 0.16, -0.05], [0.02, -0.06, 0.12]]}, {"site": "H2", "mean": 0.14, "tensor": [[0.13, -0.02, -0.04], [-0.04, 0.19, 0.02], [-0.03, 0.02, 0.09]]}, {"site": "H3", "mean": 0.14, "tensor": [[0.17, -0.03, -0.02], [0.02, 0.07, -0.01], [-0.02, -0.01, 0.17]]}, {"site": "S", "mean": 2.83, "tensor": [[3.29, 0.29, -0.1], [-0.15, 3.03, -0.12], [0.07, -0.27, 2.17]]}, {"site": "F1", "mean": -0.68, "tensor": [[-0.34, 0.18, 0.08], [0.17, -1.02, -0.35], [0.06, -0.32, -0.67]]}, {"site": "F2", "mean": -0.72, "tensor": [[-0.64, -0.33, 0.32], [-0.34, -0.66, 0.32], [0.29, 0.28, -0.85]]}, {"site": "F3", "mean": -0.71, "tensor": [[-1.05, 0.15, -0.43], [0.14, -0.35, 0.07], [-0.36, 0.05, -0.73]]}]}, "ground_state": {"method": "r²SCAN+U+rVV10", "program": "dft", "energy_above_hull_meV_per_atom": 286, "magnetic_order": "ferromagnetic", "kind_of_order_is_decided_in_this_method": false}, "notes_on_the_results": {"notes": ["The remaining notes are on the crystal's structure and ground state.", "The crystal's relaxation moved far from the starting structure.", "Its volume ends 9% smaller and its cell's c ends 10% shorter than in the measured structure from which it began. The calculation leaves out thermal and zero-point expansion.", "The magnetic order is undecided, since the lowest states are too close to rank with confidence.", "The gap depends on the order: in r²SCAN+U+rVV10 and on the same k-points, another state, with opposed spins and no net moment, has a gap that is 0.16 eV wider."]}, "run_times": {"this_property": ["HSE06 single point (29 atoms, 12 k-points, spin-polarised): 26 s on 16 vCPUs (AMD EPYC).", "HSE06 DFPT permittivity and Born charges with their ground state (29 atoms, 12 k-points, further k-points of its own for the field's response, spin-polarised): 3.6 min on 32 vCPUs (AMD EPYC).", "Together these used 2.0 vCPU-hours."]}}